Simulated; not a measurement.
{"material": "amorphous SiO₂/largely crystalline HfO₂ with an oxide layer of 75% Ti and 25% Ta", "family": "dipole layers between amorphous silica and largely crystalline hafnia", "design": {"dopant": "Ti", "codopant": "Ta", "share": 25}, "added_cations_1e14_per_cm2": {"Ta": 1.81, "Ti": 5.44}, "method": "Learned potentials made this structure. NEP89 quenched the two films, and PET-MAD relaxed them, and then, with every mass set to 25 u, melted the middle of the stack at 5000 K, held it at 3200 K for 4.5 ps, cooled it to 1400 K in 9 ps and then to 100 K, and relaxed it. r²SCAN at 500 eV (PAW, Γ point, dipole correction) then relaxed it for up to 12 steps, towards 0.12 eV/Å. Atoms tagged 0 stayed where the potentials put them, and those tagged 2 moved as one body. The undoped stacks' and crystalline oxides' values were calculated beforehand in the DFT code, with the same PAW files. A threshold shift is the vacuum step of a blank, which is the same stack with a layer of HfO₂, less this stack's.", "check_against_measurements": "This method missed its check: for six elements, differences between mean shifts were 0.32 V off, where 0.25 was allowed and predicting no change gives 0.44. That supports a large change's direction, and not its size. The other quantities are unchecked. Measured with Ti alone, in other stacks: about +0.25 V for 1 nm of its oxide (Maeng et al., Applied Physics Letters 96, 082905, 2010).", "limits": "There is no silicon channel, gate metal or fixed charge, and the layer was put at the interface by hand. The potentials have no explicit long-range electrostatics. PET-MAD's energies favour large dipoles more than r²SCAN's do, so it probably exaggerates differences between layers. The slab's free faces can set its gap. The melt's height is fixed by an assumed volume for each oxide, which the added thickness mostly repeats.", "note": "This is one small glass. Its step scatters from glass to glass by 0.6 to 1.2 V, depending on the layer, so only the mean of many is a prediction. A state's shares are as the DFT code divides it among the atoms, and another division would give other shares.", "zero_of_the_shifts": "The blank only adds HfO₂ to HfO₂, which should shift nothing, yet its vacuum step lies 0.26 ± 0.05 V from that of the stack with no layer, for an unknown cause. So the zero of these shifts is unsure by about that much, and those from the blank were mostly more negative than the measured ones.", "threshold_shift_of_all_cells_V": {"mean": -0.002, "standard_error": 0.066, "cells": 128, "mean_from_the_stack_with_no_layer": 0.263}, "r2SCAN": {"vacuum_step_hafnia_less_silica_eV": -1.417, "slab_gap_eV": 3.439, "highest_filled_state_shares": {"O": 0.94, "Si": 0.0, "Hf": 0.04, "Ti": 0.02, "Ta": 0.0}, "lowest_empty_state_shares": {"O": 0.2, "Si": 0.0, "Hf": 0.04, "Ti": 0.76, "Ta": 0.0}, "threshold_shift_V": -0.438, "largest_force_left_eV_per_angstrom": 0.066, "dopants": {"Ta": {"effective_coordination_number": 4.41, "oxygen_bond_angstrom": 1.883, "share_of_its_oxygens_on_Si": 0.56, "share_of_its_oxygens_on_Hf": 0.11}, "Ti": {"effective_coordination_number": 4.66, "oxygen_bond_angstrom": 1.896, "share_of_its_oxygens_on_Si": 0.24, "share_of_its_oxygens_on_Hf": 0.52}}, "Si_O_Si_bridges": 43, "oxygens_on_one_Si": 10, "O_O_bonds": 0}, "structure_from_the_learned_potentials": {"cell_angstrom": [10.5, 10.5, 29.0], "elements": "O O O O O O O O O O Si O O Si O Si O Si Si Si O O Si O Si Si O O O O O O O O O Si Si Si Si O O O O Si Si Si Si O O O O O O Si O Si Si Si O Si Si O O O Si O O O O O O O Hf O O Hf O O O Hf Hf O Hf O Hf Hf Hf Hf O Hf O O Hf O O O Hf Hf Hf O O O O O O O O O O O O Hf Hf O Hf Hf O O O Hf O O Hf O O O O O Hf O O O O O O Hf O O Hf O O O O Hf O O O Ti O O Ti Ta O O O O O Ti O O Ta O Ti O O O O Ti Ti", "tags": "0000001010011001100101110011100000010111111100110101001010111010101111111112112222111122112121221122222111122212112212111111212121221221221122221111111111111111111111111", "positions_angstrom": [[5.554, 1.892, 6.156], [6.562, 4.452, 5.648], [10.26, 9.547, 7.593], [0.335, 1.472, 8.712], [4.855, 10.169, 7.52], [3.696, 0.195, 5.18], [10.241, 4.172, 12.439], [0.95, 10.071, 5.267], [3.186, 10.051, 11.481], [6.982, 8.707, 7.621], [5.445, 3.518, 6.45], [9.887, 4.43, 17.904], [3.548, 1.785, 13.476], [2.313, 3.588, 6.084], [0.058, 5.784, 7.859], [3.608, 6.97, 9.497], [0.071, 6.694, 12.969], [0.138, 5.9, 6.244], [1.889, 1.726, 8.316], [3.53, 8.636, 12.133], [4.656, 7.613, 8.426], [2.006, 6.987, 9.096], [1.694, 6.52, 13.037], [6.489, 5.681, 10.11], [2.177, 0.62, 5.64], [10.296, 10.442, 8.922], [2.129, 5.961, 11.6], [1.265, 0.909, 12.268], [8.634, 1.973, 11.681], [8.821, 9.131, 5.563], [3.919, 3.954, 5.992], [5.776, 3.847, 8.04], [0.394, 7.495, 5.895], [2.238, 0.575, 7.248], [6.264, 9.827, 5.38], [7.327, 10.445, 10.284], [7.304, 8.705, 6.008], [2.054, 1.207, 13.674], [0.805, 5.838, 9.288], [2.364, 7.997, 13.09], [8.747, 10.391, 9.458], [3.43, 3.768, 11.813], [3.936, 7.734, 10.879], [2.79, 4.742, 10.745], [7.601, 5.665, 6.09], [6.919, 4.729, 8.844], [7.502, 2.682, 10.795], [7.625, 10.077, 11.823], [7.612, 5.646, 7.713], [3.906, 5.395, 9.755], [9.173, 5.46, 5.644], [9.703, 7.044, 15.653], [2.057, 3.175, 7.631], [10.387, 9.056, 6.051], [0.847, 9.937, 10.091], [5.102, 0.3, 6.036], [6.724, 5.313, 11.686], [5.566, 8.991, 8.386], [1.517, 4.431, 9.769], [1.944, 0.372, 10.868], [10.336, 3.41, 13.893], [7.103, 7.134, 5.553], [4.768, 8.73, 13.188], [1.957, 2.213, 5.218], [9.78, 5.674, 11.955], [1.336, 4.87, 5.734], [6.105, 9.464, 9.825], [9.515, 2.052, 14.058], [3.719, 4.819, 17.85], [10.145, 6.078, 10.416], [2.579, 1.442, 9.784], [7.942, 3.652, 9.546], [4.884, 3.158, 18.556], [1.549, 4.052, 16.557], [8.333, 9.758, 19.891], [1.35, 7.303, 22.288], [6.689, 7.118, 18.146], [8.374, 7.043, 20.105], [8.349, 5.937, 23.764], [10.1, 4.638, 23.392], [4.852, 2.054, 22.291], [4.852, 5.934, 23.76], [10.037, 5.636, 19.695], [8.264, 1.789, 20.039], [1.211, 3.089, 18.306], [8.412, 8.428, 18.374], [6.598, 9.886, 23.39], [6.602, 4.641, 23.391], [6.642, 3.69, 11.784], [6.541, 0.391, 19.758], [6.598, 8.414, 21.998], [10.087, 7.008, 18.185], [1.349, 2.052, 22.292], [1.346, 7.046, 20.124], [1.348, 8.743, 23.813], [8.347, 0.685, 23.767], [5.015, 8.301, 18.261], [10.128, 0.428, 19.687], [10.097, 9.888, 23.391], [3.1, 3.164, 22.006], [10.1, 3.164, 22.004], [8.346, 8.744, 23.81], [4.853, 3.494, 23.817], [4.0, 3.878, 15.21], [1.436, 9.742, 19.924], [4.961, 7.028, 20.103], [6.413, 1.734, 18.273], [4.846, 0.685, 23.763], [10.1, 8.414, 22.001], [3.099, 8.415, 22.001], [4.805, 1.784, 20.175], [8.349, 7.302, 22.285], [3.214, 5.816, 19.674], [8.152, 2.186, 16.723], [4.848, 7.302, 22.286], [3.101, 4.638, 23.393], [1.346, 1.78, 20.155], [1.35, 5.933, 23.761], [6.638, 9.708, 18.037], [6.69, 5.65, 19.662], [8.396, 4.475, 19.915], [4.864, 4.495, 20.034], [1.323, 8.296, 18.47], [3.2, 7.408, 18.378], [8.35, 3.495, 23.817], [4.46, 6.393, 15.437], [10.097, 5.885, 21.805], [7.183, 7.607, 14.579], [8.35, 2.051, 22.292], [4.686, 8.822, 16.192], [1.349, 3.492, 23.82], [3.092, 0.636, 21.806], [2.174, 0.123, 14.857], [3.1, 5.887, 21.806], [10.095, 0.636, 21.807], [3.032, 0.535, 19.638], [4.849, 8.742, 23.814], [6.597, 0.636, 21.806], [6.94, 0.631, 16.434], [4.731, 9.768, 19.668], [1.346, 0.684, 23.765], [6.601, 5.886, 21.803], [6.602, 3.165, 22.003], [3.098, 9.889, 23.391], [3.057, 2.136, 18.26], [2.254, 5.404, 14.079], [2.752, 9.943, 17.735], [3.604, 10.281, 16.11], [5.673, 6.005, 12.754], [10.185, 9.522, 18.171], [3.024, 5.25, 16.147], [5.446, 7.262, 14.173], [8.291, 9.375, 16.35], [9.998, 4.495, 15.02], [10.11, 1.898, 18.311], [1.434, 4.586, 19.609], [9.513, 9.656, 13.758], [0.063, 5.522, 16.443], [7.138, 0.636, 14.412], [1.644, 6.536, 16.56], [8.506, 0.65, 13.179], [1.399, 2.756, 14.038], [8.226, 2.948, 18.375], [4.913, 0.976, 16.258], [8.187, 5.853, 12.153], [6.669, 4.184, 18.163], [6.672, 1.439, 10.155], [8.842, 8.382, 14.945], [3.202, 3.577, 13.67]]}, "structure_after_r2SCAN": {"cell_angstrom": [10.5, 10.5, 29.0], "elements": "O O O O O O O O O O Si O O Si O Si O Si Si Si O O Si O Si Si O O O O O O O O O Si Si Si Si O O O O Si Si Si Si O O O O O O Si O Si Si Si O Si Si O O O Si O O O O O O O Hf O O Hf O O O Hf Hf O Hf O Hf Hf Hf Hf O Hf O O Hf O O O Hf Hf Hf O O O O O O O O O O O O Hf Hf O Hf Hf O O O Hf O O Hf O O O O O Hf O O O O O O Hf O O Hf O O O O Hf O O O Ti O O Ti Ta O O O O O Ti O O Ta O Ti O O O O Ti Ti", "tags": "0000001010011001100101110011100000010111111100110101001010111010101111111112112222111122112121221122222111122212112212111111212121221221221122221111111111111111111111111", "positions_angstrom": [[5.554, 1.892, 6.156], [6.562, 4.452, 5.648], [10.26, 9.547, 7.593], [0.335, 1.472, 8.712], [4.855, 10.169, 7.52], [3.696, 0.195, 5.18], [10.412, 4.23, 12.396], [0.95, 10.071, 5.267], [3.248, 10.064, 11.397], [6.982, 8.707, 7.621], [5.445, 3.518, 6.45], [10.194, 4.737, 17.819], [3.729, 1.85, 13.469], [2.313, 3.588, 6.084], [0.058, 5.784, 7.859], [3.622, 6.964, 9.481], [0.205, 6.745, 12.94], [0.138, 5.9, 6.244], [1.889, 1.726, 8.316], [3.638, 8.676, 12.071], [4.656, 7.613, 8.426], [2.029, 7.001, 9.066], [1.828, 6.564, 12.982], [6.534, 5.688, 10.12], [2.177, 0.62, 5.64], [10.296, 10.442, 8.922], [2.216, 5.971, 11.55], [1.398, 0.982, 12.258], [8.776, 2.028, 11.571], [8.821, 9.131, 5.563], [3.919, 3.954, 5.992], [5.776, 3.847, 8.04], [0.394, 7.495, 5.895], [2.238, 0.575, 7.248], [6.264, 9.827, 5.38], [7.344, 10.46, 10.28], [7.304, 8.705, 6.008], [2.22, 1.29, 13.641], [0.838, 5.852, 9.264], [2.497, 8.038, 13.049], [8.745, 10.406, 9.428], [3.515, 3.769, 11.743], [4.002, 7.716, 10.857], [2.837, 4.734, 10.694], [7.601, 5.665, 6.09], [6.919, 4.729, 8.844], [7.565, 2.708, 10.768], [7.72, 10.114, 11.811], [7.612, 5.646, 7.713], [3.934, 5.389, 9.688], [9.173, 5.46, 5.644], [9.91, 7.206, 15.575], [2.057, 3.175, 7.631], [10.387, 9.056, 6.051], [0.853, 9.964, 10.108], [5.102, 0.3, 6.036], [6.841, 5.341, 11.686], [5.566, 8.991, 8.386], [1.538, 4.44, 9.751], [1.986, 0.394, 10.844], [10.534, 3.489, 13.853], [7.103, 7.134, 5.553], [4.901, 8.841, 13.081], [1.957, 2.213, 5.218], [9.903, 5.721, 11.938], [1.336, 4.87, 5.734], [6.116, 9.486, 9.821], [9.701, 2.134, 13.977], [3.999, 5.091, 17.751], [10.211, 6.138, 10.4], [2.605, 1.465, 9.763], [7.967, 3.656, 9.503], [5.224, 3.494, 18.446], [1.844, 4.262, 16.447], [8.68, 10.123, 19.77], [1.705, 7.673, 22.166], [7.024, 7.435, 18.043], [8.726, 7.411, 19.992], [8.705, 6.307, 23.642], [10.456, 5.008, 23.271], [5.208, 2.424, 22.169], [5.208, 6.304, 23.638], [10.377, 5.983, 19.587], [8.581, 2.155, 19.89], [1.566, 3.399, 18.238], [8.763, 8.753, 18.273], [6.954, 10.256, 23.268], [6.958, 5.011, 23.269], [6.752, 3.716, 11.798], [6.88, 0.74, 19.639], [6.954, 8.784, 21.876], [10.455, 7.348, 18.082], [1.704, 2.422, 22.17], [1.706, 7.41, 20.017], [1.704, 9.113, 23.691], [8.703, 1.055, 23.646], [5.345, 8.619, 18.162], [10.48, 0.758, 19.567], [10.453, 10.258, 23.269], [3.456, 3.533, 21.885], [10.456, 3.534, 21.883], [8.702, 9.113, 23.688], [5.209, 3.864, 23.696], [4.28, 4.055, 15.099], [1.785, 10.095, 19.796], [5.29, 7.389, 19.976], [6.7, 2.036, 18.119], [5.202, 1.054, 23.641], [10.456, 8.784, 21.879], [3.455, 8.785, 21.879], [5.163, 2.143, 20.065], [8.705, 7.672, 22.164], [3.552, 6.148, 19.552], [8.478, 2.418, 16.608], [5.204, 7.672, 22.164], [3.456, 5.008, 23.271], [1.7, 2.127, 20.044], [1.706, 6.303, 23.639], [6.971, 10.012, 17.946], [7.042, 5.978, 19.551], [8.737, 4.847, 19.836], [5.219, 4.854, 19.909], [1.669, 8.632, 18.368], [3.522, 7.697, 18.217], [8.706, 3.865, 23.696], [4.718, 6.597, 15.381], [10.453, 6.255, 21.684], [7.41, 7.829, 14.445], [8.706, 2.421, 22.171], [5.039, 9.06, 16.067], [1.705, 3.862, 23.699], [3.448, 1.006, 21.684], [2.364, 0.205, 14.817], [3.455, 6.257, 21.685], [10.451, 1.006, 21.686], [3.397, 0.868, 19.523], [5.205, 9.112, 23.692], [6.952, 1.006, 21.685], [7.223, 0.884, 16.319], [5.073, 10.112, 19.562], [1.702, 1.053, 23.643], [6.957, 6.256, 21.681], [6.958, 3.535, 21.882], [3.454, 10.259, 23.269], [3.411, 2.443, 18.157], [2.442, 5.472, 14.018], [3.149, 10.232, 17.631], [3.927, 10.501, 15.965], [5.824, 6.088, 12.744], [10.525, 9.86, 18.057], [3.292, 5.455, 16.025], [5.672, 7.438, 14.086], [8.592, 9.608, 16.242], [10.227, 4.591, 14.973], [10.468, 2.216, 18.198], [1.765, 4.942, 19.497], [9.753, 9.756, 13.617], [0.347, 5.722, 16.301], [7.351, 0.786, 14.309], [1.923, 6.736, 16.375], [8.702, 0.735, 13.067], [1.595, 2.839, 14.01], [8.565, 3.253, 18.221], [5.209, 1.216, 16.131], [8.31, 5.86, 12.141], [7.029, 4.495, 18.057], [6.698, 1.462, 10.198], [9.07, 8.559, 14.854], [3.418, 3.656, 13.62]]}, "run_times": ["melt and quench of 2 cells with the learned potential PET-MAD, 64 runs (169 atoms): 2,321 to 8,262 s each on 4 vCPUs (AMD EPYC, Intel Xeon).", "r²SCAN relaxation, 128 runs (169 atoms): 108 to 1,834 s each on 16 vCPUs (AMD EPYC, Intel Xeon).", "HSE06 single point, 4 runs (169 atoms): 456 to 996 s each on 16 vCPUs (AMD EPYC, Intel Xeon)."]}